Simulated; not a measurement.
{"material": "amorphous SiO₂/largely crystalline HfO₂ with an oxide layer of 75% Sr and 25% Lu", "family": "dipole layers between amorphous silica and largely crystalline hafnia", "design": {"dopant": "Sr", "codopant": "Lu", "share": 25}, "added_cations_1e14_per_cm2": {"Lu": 1.81, "Sr": 5.44}, "method": "Learned potentials made this structure. NEP89 quenched the two films, and PET-MAD relaxed them, and then, with every mass set to 25 u, melted the middle of the stack at 5000 K, held it at 3200 K for 4.5 ps, cooled it to 1400 K in 9 ps and then to 100 K, and relaxed it. r²SCAN at 500 eV (PAW, Γ point, dipole correction) then relaxed it for up to 12 steps, towards 0.12 eV/Å. Atoms tagged 0 stayed where the potentials put them, and those tagged 2 moved as one body. The undoped stacks' and crystalline oxides' values were calculated beforehand in the DFT code, with the same PAW files. A threshold shift is the vacuum step of a blank, which is the same stack with a layer of HfO₂, less this stack's.", "check_against_measurements": "This method missed its check: for six elements, differences between mean shifts were 0.32 V off, where 0.25 was allowed and predicting no change gives 0.44. That supports a large change's direction, and not its size. The other quantities are unchecked. No measured shift was compared for Lu. Measured with Sr alone, in other stacks: the most negative of five caps of unknown dose (Kirsch et al., Applied Physics Letters, 2008), whose shifts were 0.25 to 0.6 V in size (Sivasubramani et al., VLSI Symposium 2007).", "limits": "There is no silicon channel, gate metal or fixed charge, and the layer was put at the interface by hand. The potentials have no explicit long-range electrostatics. PET-MAD's energies favour large dipoles more than r²SCAN's do, so it probably exaggerates differences between layers. The slab's free faces can set its gap. The melt's height is fixed by an assumed volume for each oxide, which the added thickness mostly repeats.", "note": "This is one small glass. Its step scatters from glass to glass by 0.6 to 1.2 V, depending on the layer, so only the mean of many is a prediction. A state's shares are as the DFT code divides it among the atoms, and another division would give other shares.", "zero_of_the_shifts": "The blank only adds HfO₂ to HfO₂, which should shift nothing, yet its vacuum step lies 0.26 ± 0.05 V from that of the stack with no layer, for an unknown cause. So the zero of these shifts is unsure by about that much, and those from the blank were mostly more negative than the measured ones.", "threshold_shift_of_all_cells_V": {"mean": -1.041, "standard_error": 0.085, "cells": 128, "mean_from_the_stack_with_no_layer": -0.776}, "r2SCAN": {"vacuum_step_hafnia_less_silica_eV": -0.164, "slab_gap_eV": 3.643, "highest_filled_state_shares": {"O": 0.95, "Si": 0.0, "Hf": 0.05, "Sr": 0.0, "Lu": 0.0}, "lowest_empty_state_shares": {"O": 0.67, "Si": 0.1, "Hf": 0.09, "Sr": 0.07, "Lu": 0.07}, "threshold_shift_V": -1.835, "largest_force_left_eV_per_angstrom": 0.074, "dopants": {"Lu": {"effective_coordination_number": 4.25, "oxygen_bond_angstrom": 2.139, "share_of_its_oxygens_on_Si": 0.43, "share_of_its_oxygens_on_Hf": 0.57}, "Sr": {"effective_coordination_number": 6.08, "oxygen_bond_angstrom": 2.574, "share_of_its_oxygens_on_Si": 0.25, "share_of_its_oxygens_on_Hf": 0.75}}, "Si_O_Si_bridges": 45, "oxygens_on_one_Si": 6, "O_O_bonds": 0}, "HSE06_on_that_structure": {"vacuum_step_hafnia_less_silica_eV": -0.204, "slab_gap_eV": 4.631}, "structure_from_the_learned_potentials": {"cell_angstrom": [10.5, 10.5, 29.0], "elements": "O O O O Si O O Si O O O Si O O Si O O Si O O O O O O O O O O Si O Si O Si O O Si O Si O O O O Si O Si O O Si O O Si Si Si O O Si O O O O O Si Si O Si Si O Si Si Si O O O O O O O O O O O Hf Hf O Hf Hf O O O O O O O O O O O O O Hf O Hf O Hf O O O Hf O O O O Hf O O O O O Hf O Hf O Hf Hf Hf Hf Hf Hf Hf Hf O O O Hf Hf O O Hf O O O Hf O Hf O O O O O Sr Sr Sr Lu O Lu O O Sr Sr O Sr", "tags": "10111101010011110011001101001001100010001001010101010111000000010100100111211111222121211122212122222212121112221111221211211111212212222222111211111111111111111", "positions_angstrom": [[3.673, 1.502, 11.916], [8.316, 8.392, 5.421], [6.511, 3.481, 10.371], [1.762, 8.787, 13.972], [2.072, 1.551, 11.629], [8.166, 4.63, 12.027], [6.318, 6.711, 5.242], [5.08, 0.629, 12.03], [1.421, 1.264, 5.496], [5.703, 0.646, 10.523], [6.534, 1.057, 5.921], [5.37, 5.598, 5.934], [5.756, 8.561, 9.888], [4.324, 5.123, 9.608], [8.688, 8.888, 11.553], [1.544, 2.792, 12.502], [9.181, 1.003, 5.562], [1.27, 0.757, 8.793], [7.985, 10.036, 12.481], [8.42, 1.952, 11.567], [0.269, 9.429, 5.697], [5.67, 9.144, 5.729], [8.032, 7.469, 12.107], [3.059, 7.419, 9.076], [2.613, 5.385, 7.537], [6.364, 5.994, 10.863], [7.86, 4.992, 8.098], [8.038, 2.604, 7.279], [5.402, 4.64, 10.744], [3.978, 0.631, 5.697], [2.709, 4.539, 6.153], [9.036, 6.153, 10.073], [2.432, 8.769, 9.788], [3.137, 3.019, 6.45], [5.168, 0.045, 7.994], [8.206, 8.943, 8.321], [1.181, 9.642, 9.257], [0.126, 0.5, 6.08], [1.202, 4.577, 5.561], [2.591, 0.856, 7.866], [6.216, 1.502, 12.927], [9.595, 8.329, 7.743], [6.825, 8.054, 6.004], [4.71, 4.422, 12.168], [2.78, 1.459, 6.365], [3.572, 9.883, 9.951], [8.992, 4.563, 5.759], [7.931, 6.103, 11.267], [10.44, 6.802, 5.768], [8.644, 1.635, 14.101], [10.389, 5.257, 6.241], [1.238, 9.123, 12.517], [3.793, 6.082, 8.378], [10.215, 8.801, 12.064], [9.223, 3.593, 9.824], [7.809, 1.113, 12.826], [3.939, 5.173, 5.265], [8.042, 10.459, 7.756], [7.034, 8.044, 7.632], [0.086, 0.824, 7.692], [4.993, 6.322, 7.335], [9.786, 8.22, 6.127], [7.77, 4.099, 6.749], [8.478, 9.04, 9.957], [9.235, 4.966, 8.968], [5.167, 9.964, 9.512], [6.305, 4.276, 6.09], [5.329, 0.082, 6.371], [8.048, 3.351, 10.91], [7.97, 1.132, 6.644], [10.423, 5.112, 7.876], [2.128, 8.328, 11.358], [0.603, 0.341, 15.488], [5.738, 6.441, 15.183], [5.639, 7.165, 23.703], [9.579, 7.566, 20.066], [4.135, 3.701, 20.074], [10.041, 5.04, 17.735], [4.427, 0.468, 20.121], [9.677, 9.201, 18.034], [8.402, 1.913, 21.941], [1.682, 8.91, 23.33], [4.268, 0.162, 22.23], [6.836, 9.995, 19.21], [9.516, 3.663, 22.23], [5.469, 5.251, 19.643], [5.68, 5.408, 21.747], [3.689, 0.386, 14.831], [7.147, 6.468, 18.944], [7.595, 4.449, 16.567], [8.081, 7.159, 23.756], [2.829, 0.161, 23.754], [3.153, 5.412, 21.942], [3.097, 5.846, 14.245], [0.388, 7.163, 23.702], [6.336, 0.64, 15.902], [5.639, 3.661, 23.705], [0.431, 8.909, 21.745], [2.83, 3.661, 23.758], [1.681, 5.411, 23.33], [8.081, 0.16, 23.754], [6.934, 8.91, 23.331], [1.705, 3.111, 18.813], [1.682, 1.909, 23.33], [2.356, 5.365, 17.121], [0.43, 5.412, 21.744], [8.1, 1.768, 18.626], [8.043, 8.422, 18.917], [4.306, 6.829, 20.134], [3.152, 1.912, 21.941], [8.404, 8.91, 21.941], [8.401, 5.412, 21.94], [3.71, 6.305, 16.033], [5.101, 2.052, 18.165], [3.13, 0.665, 17.329], [6.844, 3.718, 19.565], [8.08, 3.662, 23.757], [5.68, 1.903, 21.748], [0.474, 9.063, 19.597], [0.429, 1.902, 21.746], [4.686, 1.561, 16.199], [10.092, 2.398, 17.508], [6.932, 1.909, 23.332], [6.383, 1.497, 19.636], [0.962, 3.921, 17.049], [8.513, 3.776, 18.367], [10.481, 1.804, 19.51], [6.813, 6.25, 16.894], [4.267, 3.662, 22.234], [3.223, 1.771, 19.154], [2.83, 7.161, 23.755], [5.68, 8.909, 21.747], [9.598, 0.153, 20.19], [9.518, 0.162, 22.229], [6.932, 5.411, 23.332], [3.152, 8.911, 21.94], [0.389, 3.663, 23.7], [4.268, 7.163, 22.231], [5.64, 0.162, 23.703], [0.388, 0.161, 23.702], [3.593, 8.292, 16.27], [2.322, 9.868, 15.698], [4.522, 3.25, 15.135], [9.518, 7.162, 22.228], [5.011, 5.73, 17.626], [7.378, 8.183, 16.921], [1.471, 1.664, 10.112], [1.602, 0.506, 19.51], [9.654, 3.556, 20.087], [5.74, 9.058, 14.944], [8.69, 0.427, 16.643], [6.62, 3.991, 14.313], [0.321, 1.829, 14.118], [1.306, 0.29, 12.372], [3.091, 3.895, 13.698], [4.966, 9.678, 12.678], [1.955, 8.043, 18.958], [1.836, 5.72, 19.663], [4.596, 7.571, 11.721], [1.283, 3.369, 15.12], [4.202, 8.862, 18.941]]}, "structure_after_r2SCAN": {"cell_angstrom": [10.5, 10.5, 29.0], "elements": "O O O O Si O O Si O O O Si O O Si O O Si O O O O O O O O O O Si O Si O Si O O Si O Si O O O O Si O Si O O Si O O Si Si Si O O Si O O O O O Si Si O Si Si O Si Si Si O O O O O O O O O O O Hf Hf O Hf Hf O O O O O O O O O O O O O Hf O Hf O Hf O O O Hf O O O O Hf O O O O O Hf O Hf O Hf Hf Hf Hf Hf Hf Hf Hf O O O Hf Hf O O Hf O O O Hf O Hf O O O O O Sr Sr Sr Lu O Lu O O Sr Sr O Sr", "tags": "10111101010011110011001101001001100010001001010101010111000000010100100111211111222121211122212122222212121112221111221211211111212212222222111211111111111111111", "positions_angstrom": [[3.644, 1.665, 11.659], [8.316, 8.392, 5.421], [6.475, 3.502, 10.319], [1.555, 9.059, 14.021], [2.038, 1.69, 11.508], [8.16, 4.581, 11.972], [6.318, 6.711, 5.242], [4.963, 0.716, 11.862], [1.421, 1.264, 5.496], [5.719, 0.599, 10.436], [6.534, 1.057, 5.921], [5.37, 5.598, 5.934], [5.657, 8.475, 9.917], [4.327, 5.088, 9.554], [8.649, 8.897, 11.547], [1.501, 2.972, 12.306], [9.181, 1.003, 5.562], [1.27, 0.757, 8.793], [7.869, 10.033, 12.448], [8.355, 1.875, 11.354], [0.269, 9.429, 5.697], [5.67, 9.144, 5.729], [8.09, 7.446, 12.112], [3.012, 7.399, 9.09], [2.613, 5.385, 7.537], [6.377, 6.018, 10.856], [7.86, 4.992, 8.098], [8.038, 2.604, 7.279], [5.399, 4.689, 10.706], [3.978, 0.631, 5.697], [2.709, 4.539, 6.153], [9.051, 6.148, 10.07], [2.433, 8.768, 9.826], [3.137, 3.019, 6.45], [5.168, 0.045, 7.994], [8.206, 8.943, 8.321], [1.177, 9.659, 9.286], [0.126, 0.5, 6.08], [1.202, 4.577, 5.561], [2.591, 0.856, 7.866], [6.125, 1.546, 12.758], [9.595, 8.329, 7.743], [6.825, 8.054, 6.004], [4.672, 4.528, 12.121], [2.78, 1.459, 6.365], [3.543, 9.917, 9.886], [8.992, 4.563, 5.759], [7.941, 6.092, 11.261], [10.44, 6.802, 5.768], [8.481, 1.812, 13.883], [10.389, 5.257, 6.241], [1.192, 9.285, 12.496], [3.793, 6.082, 8.378], [10.18, 8.946, 12.01], [9.231, 3.581, 9.782], [7.706, 1.133, 12.642], [3.939, 5.173, 5.265], [8.042, 10.459, 7.756], [7.034, 8.044, 7.632], [0.086, 0.824, 7.692], [4.993, 6.322, 7.335], [9.786, 8.22, 6.127], [7.77, 4.099, 6.749], [8.417, 9.031, 9.951], [9.235, 4.966, 8.968], [5.138, 9.888, 9.49], [6.305, 4.276, 6.09], [5.329, 0.082, 6.371], [8.017, 3.337, 10.82], [7.97, 1.132, 6.644], [10.423, 5.112, 7.876], [2.124, 8.417, 11.417], [0.335, 0.797, 15.363], [5.396, 7.194, 14.744], [5.246, 7.827, 23.294], [9.231, 8.193, 19.666], [3.729, 4.356, 19.685], [9.68, 5.697, 17.331], [4.09, 1.096, 19.761], [9.301, 9.784, 17.658], [8.009, 2.576, 21.532], [1.289, 9.573, 22.92], [3.875, 0.824, 21.821], [6.481, 10.602, 18.747], [9.123, 4.326, 21.821], [5.08, 5.882, 19.218], [5.287, 6.07, 21.338], [3.296, 0.891, 14.656], [6.776, 7.036, 18.486], [7.257, 5.012, 16.155], [7.688, 7.822, 23.346], [2.437, 0.823, 23.345], [2.76, 6.074, 21.532], [2.924, 6.372, 13.777], [-0.004, 7.826, 23.292], [6.014, 1.562, 15.568], [5.246, 4.323, 23.296], [0.039, 9.572, 21.335], [2.437, 4.323, 23.348], [1.288, 6.073, 22.92], [7.688, 0.823, 23.344], [6.541, 9.572, 22.921], [1.343, 3.758, 18.401], [1.289, 2.571, 22.92], [1.984, 6.007, 16.68], [0.037, 6.074, 21.334], [7.715, 2.441, 18.245], [7.676, 8.993, 18.512], [3.887, 7.442, 19.693], [2.76, 2.575, 21.532], [8.011, 9.573, 21.531], [8.008, 6.074, 21.53], [3.401, 6.899, 15.638], [4.699, 2.713, 17.878], [2.805, 1.164, 17.158], [6.452, 4.344, 19.202], [7.688, 4.325, 23.348], [5.287, 2.565, 21.338], [0.095, 9.756, 19.204], [0.036, 2.565, 21.336], [4.239, 2.159, 15.975], [9.711, 3.055, 17.121], [6.54, 2.572, 22.922], [6.03, 2.141, 19.28], [0.586, 4.555, 16.662], [8.127, 4.436, 17.999], [10.118, 2.483, 19.14], [6.471, 6.826, 16.406], [3.874, 4.325, 21.824], [2.849, 2.437, 18.923], [2.437, 7.823, 23.346], [5.288, 9.571, 21.338], [9.207, 0.825, 19.763], [9.125, 0.824, 21.819], [6.54, 6.073, 22.922], [2.76, 9.574, 21.531], [-0.003, 4.325, 23.29], [3.875, 7.825, 21.821], [5.247, 0.825, 23.294], [-0.004, 0.824, 23.292], [3.449, 8.845, 16.095], [2.029, 10.326, 15.67], [4.144, 3.839, 14.959], [9.125, 7.824, 21.819], [4.687, 6.249, 17.149], [7.06, 8.766, 16.526], [1.398, 1.776, 10.012], [1.216, 1.18, 19.221], [9.286, 4.236, 19.688], [5.47, 9.745, 14.852], [8.361, 1.025, 16.373], [6.469, 3.793, 14.184], [0.159, 2.172, 13.889], [1.29, 0.436, 12.257], [2.817, 4.359, 13.45], [4.709, 9.837, 12.601], [1.566, 8.84, 18.371], [1.387, 6.459, 19.214], [4.589, 7.517, 12.109], [0.962, 3.888, 14.764], [3.911, 9.51, 18.616]]}, "run_times": ["melt and quench of 2 cells with the learned potential PET-MAD, 64 runs (161 atoms): 2,335 to 5,266 s each on 4 vCPUs (AMD EPYC, Intel Xeon).", "r²SCAN relaxation, 128 runs (161 atoms): 110 to 1,275 s each on 16 vCPUs (AMD EPYC, Intel Xeon).", "HSE06 single point, 4 runs (161 atoms): 382 to 676 s each on 16 vCPUs (AMD EPYC)."]}